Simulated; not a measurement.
{"formula": "Y2Pd9Ag", "space_group": "P4/mmm", "property": "relaxed structure and formation energy", "method": {"name": "r²SCAN", "program": "dft", "known_error": "On alloys and other crystals with few anions or none in our tests, it missed measured formation enthalpies by 0.05 eV per atom and volumes by 1.5% on average. Its competing phases and elements may have used any of our builds. Put on one zero, their energies agreed within 0.13 meV per atom in nine of ten, but about one magnetic run in fifty ended in another state."}, "notes": ["A learned potential took the relaxation's first steps, and DFT finished it. No distortion of lower symmetry was looked for, except any that an order of spins or orbitals brings, so the crystal may be unstable against one.", "The hull is built from a list of measured and predicted phases of these elements, in the same method. Most of those were relaxed by a learned potential and then loosely by DFT, which in a few left the potential's cell as it was.", "In our tests the cohesive energies of 22 transition metals missed by 0.4 eV per atom on average, and a compound carries its elements' errors in proportion.", "The states at the Fermi level are averaged over about 0.1 eV.", "A label such as Pd1 counts that element's sites, in the structure's order.", "The formation energy is relative to hcp Y (ferromagnetic in r²SCAN, unlike the real metal; the moments lower that metal by about 40 meV per Y atom), fcc Pd (ferromagnetic in r²SCAN, unlike the real metal; the moments lower that metal by about 10 meV per Pd atom) and fcc Ag.", "Our list of phases has no other structure of this formula, so none was compared."], "values": {"formation_energy_eV_per_atom": -0.583, "energy_above_hull_meV_per_atom": 20, "cohesive_energy_eV_per_atom": 4.58, "band_gap_eV": 0.0, "states_at_fermi_level_per_eV_per_atom": 0.8, "unenhanced_sommerfeld_coefficient_mJ_per_K2_per_mol_of_atoms": 1.88, "density_g_per_cm3": 10.34, "volume_Å3_per_atom": 16.64, "magnetic_order": "none", "dimensions_of_bonding": 3, "is_polar": false, "nearest_neighbours_Å": {"Pd–Ag": 2.81, "Pd–Pd": 2.81, "Y–Pd": 2.87}, "neighbours": {"Y": "12 Pd (8 at 2.87 and 4 at 2.91 Å) [cuboctahedron]", "Pd1": "8 Pd at 2.81 Å and 4 Ag at 2.87 Å [cuboctahedron]", "Pd2": "8 Pd (4 at 2.87 and 4 at 2.88 Å) and 4 Y at 2.91 Å [cuboctahedron]", "Pd3": "4 Y at 2.87 Å and 8 Pd (4 at 2.88 and 4 at 2.90 Å) [cuboctahedron]", "Pd4": "8 Pd (2 at 2.81, 4 at 2.87 and 2 at 2.90 Å), 2 Ag at 2.81 Å and 2 Y at 2.87 Å [cuboctahedron]", "Ag": "12 Pd (8 at 2.81 and 4 at 2.87 Å) [cuboctahedron]"}, "shortest_distances_of_other_pairs_Å": {"Y–Ag": 3.98}, "lowest_mixture_of_other_formulas": [{"formula": "YPd3", "space_group": "Pm-3m", "share_of_atoms": 0.5, "formation_energy_eV_per_atom": -0.883, "structure_is_from": "the Materials Project"}, {"formula": "YPd7", "space_group": "Fm-3m", "share_of_atoms": 0.333, "formation_energy_eV_per_atom": -0.448, "structure_is_by_analogy": true}, {"formula": "PdAg", "space_group": "R-3m", "share_of_atoms": 0.167, "formation_energy_eV_per_atom": -0.076, "structure_is_from": "the Materials Project"}], "energy_above_that_mixture_meV_per_atom": 20}, "structure": {"cell": {"a": 4.059, "c": 12.118}, "sites": [["Y", "2g", 0, 0, 0.3281], ["Pd", "1c", 0.5, 0.5, 0], ["Pd", "2e", 0, 0.5, 0.5], ["Pd", "2h", 0.5, 0.5, 0.331], ["Pd", "4i", 0, 0.5, 0.1604], ["Ag", "1a", 0, 0, 0]], "relaxed_in": "r²SCAN", "before_relaxation": {"source": "a calculated one from the Alexandria database", "space_group": "P4/mmm", "cell": {"a": 4.093, "c": 12.274}, "sites": [["Y", "2g", 0, 0, 0.3284], ["Pd", "1c", 0.5, 0.5, 0], ["Pd", "2e", 0, 0.5, 0.5], ["Pd", "2h", 0.5, 0.5, 0.3307], ["Pd", "4i", 0, 0.5, 0.1607], ["Ag", "1a", 0, 0, 0]]}}, "notes_on_the_results": {"notes": ["No lower state came from starting with parallel or opposed spins."]}, "run_times": {"relaxation_and_ground_state": ["The learned potential PET-MAD, first guess at the structure, which DFT may not use (12 atoms): 12 s on 4 vCPUs (Intel Xeon).", "r²SCAN single point, 10 runs (12 atoms): from 12 s to 23 s (both of those: 144 k-points, spin-polarised, light settings) on 4 vCPUs, summing to 2.9 min.", "r²SCAN single point (24 atoms, 72 k-points, spin-polarised, light settings): 15 s on 16 vCPUs (Intel Xeon).", "r²SCAN relaxation (12 atoms, 243 k-points, 5 steps): 14 s on 16 vCPUs (Intel Xeon).", "r²SCAN single point with band energies (12 atoms, 256 k-points, bands at 130 k-points): 12 s on 16 vCPUs (Intel Xeon).", "Together these used 23 vCPU-minutes."]}}